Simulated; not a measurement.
{"formula": "Ti4VBi2", "space_group": "I4/mcm", "property": "magnetic ground state among collinear orders", "method": {"name": "r²SCAN", "program": "dft", "known_error": "On metals of V to Ni other than oxides and halides in our tests, it told rightly whether a magnet has a net moment or is an antiferromagnet in 82 of 96, made strong magnets' net moments 14% too large on average, and gave moments to 13 of 22 that have no magnetic order. Its competing phases and elements may have used any of our builds. Put on one zero, their energies agreed within 0.13 meV per atom in nine of ten, but about one magnetic run in fifty ended in another state."}, "notes": ["The values leave out spin–orbit coupling."], "structure": {"cell": {"a": 10.557, "c": 5.152}, "sites": [["Ti", "16k", 0.0801, 0.195, 0], ["V", "4a", 0, 0, 0.25], ["Bi", "8h", 0.1416, 0.6416, 0]], "relaxed_in": "r²SCAN", "starting_structure": "a calculated one, made by putting other elements into a structure from the Materials Project or the Crystallography Open Database and relaxing it with the learned potential PET-OMat"}, "values": {"magnetic_order": "none", "kind_of_order_is_decided_in_this_method": true, "net_moment_μB_per_formula_unit": 0.0}, "ground_state": {"method": "r²SCAN", "program": "dft", "energy_above_hull_meV_per_atom": 0}, "notes_on_the_results": {"notes": ["No lower state came from starting with parallel or opposed spins. The first, coarse run had moments, which died in the relaxation."]}}